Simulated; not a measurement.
{"formula": "Rb4HfO4", "space_group": "P-1", "property": "relaxed structure and formation energy", "method": {"name": "r²SCAN", "program": "dft", "known_error": "On oxides and halides in our tests, it missed measured formation enthalpies by 0.07 eV per atom and volumes by 1% on average. Its competing phases and elements may have used any of our builds. Put on one zero, their energies agreed within 0.13 meV per atom in nine of ten, but about one magnetic run in fifty ended in another state."}, "notes": ["A learned potential took the relaxation's first steps, and DFT finished it. No distortion of lower symmetry was looked for, except any that an order of spins or orbitals brings, so the crystal may be unstable against one.", "The values with spin–orbit coupling rest on a further run, with no atom moved. All the others leave it out.", "The hull is built from a list of measured and predicted phases of these elements, in the same method. Most of those were relaxed by a learned potential and then loosely by DFT, which in a few left the potential's cell as it was.", "In our tests the cohesive energies of 22 transition metals missed by 0.4 eV per atom on average, and a compound carries its elements' errors in proportion.", "A label such as Rb1 counts that element's sites, in the structure's order.", "The formation energy is relative to bcc Rb, hcp Hf and O₂ molecules.", "The gap in r²SCAN is typically 20 to 30% too narrow, by our tests."], "structure": {"cell": {"a": 6.821, "b": 6.824, "c": 10.166, "alpha": 71.69, "beta": 79.36, "gamma": 66.41}, "sites": [["Rb", "2i", 0.2159, 0.4642, 0.1207], ["Rb", "2i", 0.2367, 0.262, 0.5298], ["Rb", "2i", 0.2606, 0.9089, 0.3356], ["Rb", "2i", 0.2756, 0.0105, 0.9424], ["Hf", "2i", 0.2766, 0.6551, 0.7462], ["O", "2i", 0.0457, 0.7939, 0.872], ["O", "2i", 0.1374, 0.6611, 0.5918], ["O", "2i", 0.4469, 0.3539, 0.8511], ["O", "2i", 0.4602, 0.8317, 0.6898]], "relaxed_in": "r²SCAN", "before_relaxation": {"source": "a calculated one from the Open Quantum Materials Database", "space_group": "P-1", "cell": {"a": 6.78, "b": 6.786, "c": 10.117, "alpha": 71.53, "beta": 79.05, "gamma": 66.41}, "sites": [["Rb", "2i", 0.2133, 0.4678, 0.1237], ["Rb", "2i", 0.2368, 0.2621, 0.5314], ["Rb", "2i", 0.2592, 0.9054, 0.3359], ["Rb", "2i", 0.2774, 0.0118, 0.9403], ["Hf", "2i", 0.2753, 0.6558, 0.7469], ["O", "2i", 0.0423, 0.7973, 0.8735], ["O", "2i", 0.1328, 0.6605, 0.593], ["O", "2i", 0.4487, 0.3532, 0.8523], ["O", "2i", 0.4614, 0.8337, 0.6881]]}}, "values": {"formation_energy_eV_per_atom": -2.224, "energy_above_hull_meV_per_atom": 0, "cohesive_energy_eV_per_atom": 4.53, "band_gap_eV": 3.21, "gap_is_direct": false, "least_direct_gap_eV": 3.29, "density_g_per_cm3": 4.73, "volume_Å3_per_atom": 22.82, "magnetic_order": "none", "formation_energy_with_spin_orbit_eV_per_atom": -2.225, "band_gap_with_spin_orbit_eV": 3.21, "least_direct_gap_with_spin_orbit_eV": 3.28, "dimensions_of_bonding": 3, "is_polar": false, "nearest_neighbours_Å": {"Hf–O": 1.96, "Rb–O": 2.78}, "neighbours": {"Rb1": "6 O (5 at 2.87 to 3.11 and 1 at 3.54 Å) [1 more O at 4.16 Å]", "Rb2": "4 O at 2.78 to 2.83 Å [RbO₄, with angles of 88 to 128°]", "Rb3": "5 O at 2.81 to 3.28 Å [1 more O at 3.89 Å]", "Rb4": "5 O at 2.80 to 3.04 Å [distorted RbO₅ square pyramid]", "Hf": "4 O (3 at 1.96 and 1 at 1.97 Å) [HfO₄ tetrahedron, angles 106 to 114°]", "O1, O3 and O4": "1 Hf at 1.96 to 1.97 Å and 5 Rb at 2.79 to 3.11 Å", "O2": "1 Hf at 1.96 Å and 5 Rb (3 at 2.78 to 2.83 and 2 at 3.28 to 3.54 Å)"}, "shortest_distances_of_other_pairs_Å": {"Rb–Rb": 3.41, "Rb–Hf": 3.59}, "lowest_mixture_of_other_formulas": [{"formula": "Rb2HfO3", "space_group": "Cmcm", "share_of_atoms": 0.667, "formation_energy_eV_per_atom": -2.698, "structure_is_by_analogy": true}, {"formula": "Rb2O", "space_group": "Fm-3m", "share_of_atoms": 0.333, "formation_energy_eV_per_atom": -1.059, "structure_is_from": "the Materials Project"}], "energy_above_that_mixture_meV_per_atom": -73}, "notes_on_the_results": {"notes": ["Another structure of this formula, one from OQMD in space group P2_1/c, lies 1 meV per atom below the crystal, which counts as a tie, and has nearly the same volume.", "No moments survive from a start with parallel spins.", "The band gap is indirect, from the zone-boundary point k = (0.5, 0.5, 0) to Γ. The least direct gap lies at Γ. Here k is in the reciprocal axes of the conventional cell."]}, "run_times": {"relaxation_and_ground_state": ["The learned potential PET-MAD, first guess at the structure, which DFT may not use (18 atoms): 12 s on 4 vCPUs (AMD EPYC).", "r²SCAN single point, 2 runs (18 atoms): 13 s (24 k-points, spin-polarised) and 23 s (120 k-points) on 16 vCPUs (Intel Xeon).", "r²SCAN single point (18 atoms, 18 k-points): 11 s on 4 vCPUs (Intel Xeon).", "r²SCAN relaxation (18 atoms, 24 k-points, 4 steps): 13 s on 16 vCPUs (Intel Xeon).", "r²SCAN single point with band energies, 2 runs (18 atoms, 24 k-points): 7 s (bands at 29 k-points) and 32 s (bands at 107 k-points) on 16 vCPUs.", "r²SCAN+SOC single point with band energies (18 atoms, 18 k-points, bands at 13 k-points): 25 s on 16 vCPUs (Intel Xeon).", "Together these used 32 vCPU-minutes."]}}